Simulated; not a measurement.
{"formula": "K4La3US8", "space_group": "R-3m", "property": "a calculation that gave no result", "of": {"calculation": "an absorption spectrum", "settings": {"gap": "HSE06", "wavelength": 589, "thickness": 500}}, "method": {"name": "an absorption spectrum, for the crystal as relaxed in r²SCAN+rVV10", "program": "dft"}, "notes": ["The remaining notes are on the crystal's structure and ground state.", "A partly filled 5f shell has several states in r²SCAN, and a calculation can end in one that is up to 0.1 eV per atom above the lowest, with another gap and another ranking of the magnetic orders.", "The ground state's moments on uranium are the spins alone, without the orbital moments that spin–orbit coupling brings. The real moments on uranium, and their order, may be quite different, or they may vanish.", "With spin–orbit coupling a gap in r²SCAN+rVV10 is usually too narrow, so it needn't be nearer the real one than the gap without.", "r²SCAN+rVV10 can choose the wrong magnetic order, or give one to a crystal that really has none."], "caution": "The crystal's structure or ground state is in some doubt; see the notes after the results.", "structure": {"cell": {"a": 8.475, "c": 21.807}, "sites": [["K", "3a", 0, 0, 0], ["K", "9e", 0.5, 0, 0], ["La", "9d", 0.5, 0, 0.5], ["U", "3b", 0, 0, 0.5], ["S", "6c", 0, 0, 0.2378], ["S", "18h", 0.1634, 0.8366, 0.5702]], "relaxed_in": "r²SCAN+rVV10", "starting_structure": "a calculated one from the Alexandria database"}, "ground_state": {"method": "r²SCAN+rVV10", "program": "dft", "energy_above_hull_meV_per_atom": 4, "magnetic_order": "antiferromagnetic", "kind_of_order_is_decided_in_this_method": false}, "notes_on_the_results": {"notes": ["It was stopped before it finished.", "The remaining notes are on the crystal's structure and ground state.", "The magnetic order is undecided, since the lowest states are too close to rank with confidence. The spins lie 8.5 Å or more apart and hardly couple, so they would be paramagnetic at all but the lowest temperatures.", "The gap depends on the order: in r²SCAN+rVV10 and on the same k-points, another state, with a net moment of 3.0 μB per formula unit, has a gap that is 0.10 eV narrower.", "The ground state's band edges weren't searched for again with spin–orbit coupling, so its gap with that may be too wide.", "In r²SCAN+rVV10, a gap as narrow as this crystal's is often half the real one, or less."]}, "run_times": {"this_calculation": ["r²SCAN+rVV10 single point with independent-particle optics, with its SCF unconverged (32 atoms, 64 k-points, 256 empty bands, spin-polarised): 12 min on 16 vCPUs (Intel Xeon).", "r²SCAN+rVV10 single point with independent-particle optics, unfinished (32 atoms, 64 k-points, 256 empty bands, spin-polarised): 5.0 h on 16 vCPUs (Intel Xeon).", "Together these used 83 vCPU-hours."]}}